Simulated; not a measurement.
{"material": "amorphous ZrO₂ on SiGe₃", "family": "amorphous insulators on silicon, germanium and other cubic channels", "design": {"channel": "SiGe3", "host": "Zr", "guest": null, "share": 0.2, "nitrogen": 0}, "what": "one periodic stack of amorphous ZrO₂ and SiGe₃(001), with two interfaces", "formula": "Zr39Ge64O94Si24", "method": "A stack is periodic, with two abrupt interfaces on SiGe₃(001), and has no native oxide, interlayer, hydrogen or fixed charge. The insulator has just enough extra anions to take the electrons of the faces' cut bonds. The channel is an unstrained, ordered cell of eight atoms, and not a random alloy. The insulator was melted and quenched between the faces by the learned potential PET-MAD, with every mass set to 25 u, under restraints that keep the channel whole, its back bonds free of anions, the anions apart and the film unpolarised. Then r²SCAN relaxed it for up to about eight steps at one k-point, with the channel's inner planes held, and lined up the two sides by the potentials at their atoms. The insulator's edges are medians over 6 cells of the glass alone, which PET-MAD quenched and r²SCAN relaxed. They are from PBE0 with 1/ε∞ of exact exchange, in one snapshot of PET-MAD's zero-point and 300 K vibrations. The channel's edges are HSE06's at r²SCAN's lattice, with the valence edge raised as spin–orbit coupling raises r²SCAN's. The code is our DFT code, but for the channel's lattice and spin–orbit shift and the glass's ε∞, which are VASP's.", "check_against_measurements": {"summary": "This method failed its check, against internal photoemission from one group on 12 channels and photoemission from seven groups on silicon. Between channels, a change in the insulator's conduction edge over the channel's valence edge was 0.68 eV off (root mean square), where 0.5 was allowed and predicting no change gives 0.70. A change of insulator was 0.69 eV off for electrons, against 0.64, and 0.87 for holes, against 0.92. Without silica, both were about twice as far off as predicting no change. Against internal photoemission, the conduction edges of insulators other than silica lay 0.5 eV too low on silicon, on average, and 0.5 eV too high on germanium. Barriers for holes were 0.7 eV too high on average, and Al₂O₃'s and HfO₂'s on silicon 0.9 to 2.3 eV too high. Nine of the alloy channels weren't compared, SiGe among them. The channel's gap, which the barrier for electrons subtracts, is unchecked, as are the density, the permittivity and the bonds.", "properties": {}}, "caveats": ["The potential feels no long-range field, and it sets where the ions near the interface end up, and so the interface's dipole. Melting eight pairs again in r²SCAN moved their mean barriers by up to 0.7 eV, and the standard errors leave that out.", "A stack has a gap if r²SCAN gives it over 0.3 eV at its one k-point. The others are averaged in, and the mean is unsound if they are the majority.", "By our own rule, a cell is partly crystallised if its cations' strongest Bragg peak is over half a perfect crystal's. Glassy ones have 0.15 to 0.4 of it, and some lie between.", "The hybrid's gaps of these glasses can miss those of real films by about 2 eV either way. Silica's is 9.9 eV against a measured 8.9 (Afanas'ev and Stesmans, 2000)."], "this_stack": {"electron_barrier_ev": 1.514, "hole_barrier_ev": 3.116, "r2scan_gap_at_one_k_point_ev": 1.194}, "mean_of_all_stacks": {"electron_barrier_ev": 1.693, "hole_barrier_ev": 2.937, "percent_with_a_gap": 90.0}, "partly_crystallised": false, "strongest_bragg_peak_of_the_cations": 0.255, "mean_atom_of_the_channel_faces": {"bonds_to_insulator_anions": 2.125, "bonds_to_insulator_cations": 0.0, "bonds_along_the_face": 0.0, "share_with_under_four_bonds": 0.0}, "largest_force_left_ev_angstrom": 0.087, "quench_ps": 13.8, "structure_from_learned_potential": {"lattice_angstrom": [[11.229, 0.0, 0.0], [0.0, 11.229, 0.0], [0.0, 0.0, 30.251]], "sites_fractional": [["Ge", 0.0296, 0.0325, 0.4664], ["Ge", 0.2401, 0.2349, 0.4539], ["Ge", 0.9793, 0.4757, 0.466], ["Ge", 0.2435, 0.7358, 0.4661], ["Ge", 0.5295, 0.0185, 0.4589], ["Ge", 0.7378, 0.2484, 0.4688], ["Ge", 0.5291, 0.5365, 0.4673], ["Ge", 0.7568, 0.7389, 0.4674], ["Ge", 0.3752, 0.1111, 0.4135], ["Ge", 0.383, 0.6323, 0.4175], ["Ge", 0.8748, 0.1299, 0.4209], ["Ge", 0.8742, 0.6167, 0.4172], ["Si", 0.1259, 0.3811, 0.4157], ["Si", 0.1208, 0.8718, 0.4206], ["Si", 0.6291, 0.3825, 0.4206], ["Si", 0.6445, 0.8768, 0.4178], ["Si", 0.2438, 0.9895, 0.3717], ["Si", 0.2537, 0.5041, 0.3727], ["Si", 0.7578, 0.0032, 0.3724], ["Si", 0.7469, 0.4978, 0.3717], ["Ge", 0.9989, 0.2541, 0.3722], ["Ge", 0.9987, 0.7507, 0.3729], ["Ge", 0.5014, 0.2545, 0.3736], ["Ge", 0.5096, 0.7581, 0.3722], ["Ge", 0.1264, 0.1236, 0.3248], ["Ge", 0.3736, 0.3764, 0.3248], ["Ge", 0.1264, 0.6236, 0.3248], ["Ge", 0.3736, 0.8764, 0.3248], ["Ge", 0.6264, 0.1236, 0.3248], ["Ge", 0.8736, 0.3764, 0.3248], ["Ge", 0.6264, 0.6236, 0.3248], ["Ge", 0.8736, 0.8764, 0.3248], ["Ge", 0.0014, 0.9986, 0.2774], ["Ge", 0.2486, 0.2514, 0.2774], ["Ge", 0.0014, 0.4986, 0.2774], ["Ge", 0.2486, 0.7514, 0.2774], ["Ge", 0.5014, 0.9986, 0.2774], ["Ge", 0.7486, 0.2514, 0.2774], ["Ge", 0.5014, 0.4986, 0.2774], ["Ge", 0.7486, 0.7514, 0.2774], ["Ge", 0.3736, 0.1236, 0.231], ["Ge", 0.3736, 0.6236, 0.231], ["Ge", 0.8736, 0.1236, 0.231], ["Ge", 0.8736, 0.6236, 0.231], ["Si", 0.1264, 0.3764, 0.231], ["Si", 0.1264, 0.8764, 0.231], ["Si", 0.6264, 0.3764, 0.231], ["Si", 0.6264, 0.8764, 0.231], ["Si", 0.2486, 0.9986, 0.1856], ["Si", 0.2486, 0.4986, 0.1856], ["Si", 0.7486, 0.9986, 0.1856], ["Si", 0.7486, 0.4986, 0.1856], ["Ge", 0.0014, 0.2514, 0.1856], ["Ge", 0.0014, 0.7514, 0.1856], ["Ge", 0.5014, 0.2514, 0.1856], ["Ge", 0.5014, 0.7514, 0.1856], ["Ge", 0.1264, 0.1236, 0.1392], ["Ge", 0.3736, 0.3764, 0.1392], ["Ge", 0.1264, 0.6236, 0.1392], ["Ge", 0.3736, 0.8764, 0.1392], ["Ge", 0.6264, 0.1236, 0.1392], ["Ge", 0.8736, 0.3764, 0.1392], ["Ge", 0.6264, 0.6236, 0.1392], ["Ge", 0.8736, 0.8764, 0.1392], ["Ge", 0.0032, 0.0004, 0.0882], ["Ge", 0.251, 0.2534, 0.0879], ["Ge", 0.0008, 0.5021, 0.0905], ["Ge", 0.245, 0.7569, 0.0922], ["Ge", 0.5001, 0.0001, 0.0897], ["Ge", 0.7516, 0.2486, 0.0917], ["Ge", 0.5049, 0.4928, 0.0904], ["Ge", 0.7493, 0.7507, 0.0891], ["Ge", 0.3764, 0.1241, 0.0395], ["Ge", 0.364, 0.6222, 0.0488], ["Ge", 0.8684, 0.1183, 0.0411], ["Ge", 0.8724, 0.6213, 0.0407], ["Si", 0.133, 0.3928, 0.0427], ["Si", 0.1413, 0.8893, 0.041], ["Si", 0.6516, 0.3858, 0.045], ["Si", 0.631, 0.8802, 0.0428], ["Si", 0.2873, 0.9775, 0.9892], ["Si", 0.2308, 0.5399, 0.9941], ["Si", 0.7259, 0.0148, 0.9908], ["Si", 0.8162, 0.502, 0.9765], ["Ge", 0.9911, 0.2712, 0.0035], ["Ge", 0.0183, 0.752, 0.9991], ["Ge", 0.5399, 0.2377, 0.0036], ["Ge", 0.4823, 0.7591, 0.0049], ["O", 0.3941, 0.8797, 0.9826], ["O", 0.1928, 0.0882, 0.8289], ["O", 0.4758, 0.8129, 0.7112], ["O", 0.2426, 0.0141, 0.9405], ["O", 0.3359, 0.4396, 0.8176], ["O", 0.8044, 0.0146, 0.6089], ["O", 0.9014, 0.6768, 0.8647], ["Zr", 0.2248, 0.0174, 0.6466], ["Zr", 0.2257, 0.2848, 0.7021], ["O", 0.8796, 0.5276, 0.7078], ["Zr", 0.5538, 0.075, 0.8178], ["O", 0.17, 0.4265, 0.7452], ["Zr", 0.9572, 0.9391, 0.5791], ["O", 0.7068, 0.689, 0.665], ["O", 0.3921, 0.3341, 0.6761], ["O", 0.7229, 0.2746, 0.5276], ["Zr", 0.4382, 0.8019, 0.7804], ["O", 0.3919, 0.3539, 0.5867], ["O", 0.6323, 0.1207, 0.9796], ["Zr", 0.8365, 0.2802, 0.8233], ["Zr", 0.1343, 0.4811, 0.8097], ["Zr", 0.2679, 0.7511, 0.6879], ["Zr", 0.8377, 0.3882, 0.5533], ["Zr", 0.9406, 0.19, 0.7249], ["O", 0.088, 0.8816, 0.8594], ["O", 0.5566, 0.5028, 0.8791], ["O", 0.2857, 0.58, 0.5881], ["O", 0.6494, 0.8144, 0.5807], ["O", 0.5105, 0.9668, 0.5124], ["O", 0.2741, 0.7189, 0.7566], ["O", 0.4745, 0.5267, 0.5232], ["O", 0.7573, 0.5716, 0.5757], ["O", 0.5537, 0.3695, 0.7736], ["O", 0.5347, 0.5712, 0.6225], ["Zr", 0.834, 0.8384, 0.897], ["Zr", 0.7285, 0.1828, 0.6198], ["Zr", 0.431, 0.2001, 0.6238], ["Zr", 0.0069, 0.3206, 0.9024], ["Zr", 0.5119, 0.5066, 0.8106], ["O", 0.3779, 0.6052, 0.6844], ["O", 0.1313, 0.6402, 0.9753], ["O", 0.2596, 0.8371, 0.626], ["O", 0.2733, 0.8391, 0.5084], ["O", 0.9565, 0.4454, 0.8094], ["O", 0.6116, 0.1488, 0.4645], ["Zr", 0.0732, 0.3286, 0.6145], ["Zr", 0.2569, 0.9409, 0.878], ["O", 0.8032, 0.3097, 0.756], ["Zr", 0.3687, 0.4789, 0.6356], ["O", 0.8015, 0.1949, 0.6819], ["O", 0.8814, 0.0386, 0.7624], ["O", 0.0603, 0.2261, 0.9535], ["O", 0.5075, 0.6801, 0.9531], ["Zr", 0.1355, 0.7731, 0.7978], ["O", 0.6995, 0.1651, 0.8317], ["Zr", 0.294, 0.4503, 0.5351], ["O", 0.5612, 0.9451, 0.6423], ["O", 0.7726, 0.9472, 0.9468], ["O", 0.837, 0.7424, 0.7685], ["O", 0.0803, 0.932, 0.774], ["O", 0.4635, 0.9437, 0.8678], ["O", 0.3071, 0.7852, 0.9007], ["O", 0.9205, 0.2585, 0.5882], ["O", 0.7085, 0.9243, 0.7067], ["Zr", 0.2944, 0.2583, 0.8253], ["O", 0.727, 0.3656, 0.6131], ["Zr", 0.7531, 0.5571, 0.8839], ["O", 0.97, 0.9952, 0.518], ["O", 0.3228, 0.3318, 0.4882], ["O", 0.8792, 0.7914, 0.612], ["Zr", 0.4848, 0.779, 0.8916], ["O", 0.6858, 0.4986, 0.9511], ["Zr", 0.9964, 0.0408, 0.8224], ["O", 0.6845, 0.7422, 0.8913], ["Zr", 0.8607, 0.569, 0.774], ["Zr", 0.7275, 0.8635, 0.6411], ["Zr", 0.576, 0.654, 0.5654], ["O", 0.3744, 0.0949, 0.6815], ["O", 0.5839, 0.1932, 0.6669], ["O", 0.3544, 0.044, 0.5969], ["O", 0.6355, 0.6491, 0.4911], ["O", 0.8772, 0.5873, 0.9382], ["O", 0.8491, 0.932, 0.8409], ["Zr", 0.6442, 0.2926, 0.7239], ["Zr", 0.0623, 0.5199, 0.6999], ["O", 0.8446, 0.7586, 0.5157], ["O", 0.7188, 0.5324, 0.8164], ["O", 0.2101, 0.2121, 0.6356], ["O", 0.5719, 0.1318, 0.5875], ["O", 0.495, 0.3175, 0.9558], ["O", 0.9481, 0.4981, 0.619], ["Zr", 0.4992, 0.4858, 0.941], ["O", 0.4361, 0.1819, 0.8471], ["O", 0.1458, 0.379, 0.5596], ["O", 0.9404, 0.1742, 0.8666], ["O", 0.1414, 0.329, 0.8512], ["O", 0.3205, 0.5013, 0.955], ["O", 0.0657, 0.0168, 0.6181], ["O", 0.4352, 0.77, 0.5684], ["O", 0.2937, 0.2128, 0.7617], ["O", 0.1153, 0.6744, 0.6779], ["Zr", 0.5028, 0.9469, 0.576], ["O", 0.5325, 0.6295, 0.7608], ["O", 0.2199, 0.6116, 0.5049], ["O", 0.0477, 0.6174, 0.7656], ["O", 0.1398, 0.139, 0.4829], ["O", 0.8797, 0.3609, 0.4832], ["O", 0.1484, 0.6377, 0.8445], ["O", 0.5994, 0.1264, 0.7517], ["Zr", 0.7713, 0.9013, 0.7699], ["O", 0.9667, 0.5259, 0.5236], ["Zr", 0.527, 0.0096, 0.7058], ["Zr", 0.774, 0.5171, 0.6467], ["Zr", 0.2501, 0.7473, 0.5653], ["O", 0.8918, 0.3762, 0.9729], ["O", 0.6069, 0.898, 0.7963], ["O", 0.6453, 0.4682, 0.6944], ["Zr", 0.5525, 0.6361, 0.6954], ["O", 0.9823, 0.798, 0.9422], ["O", 0.0748, 0.4832, 0.9081], ["O", 0.8372, 0.3877, 0.8802], ["O", 0.1901, 0.4427, 0.6557], ["O", 0.2859, 0.8735, 0.8121], ["O", 0.419, 0.9926, 0.7645], ["O", 0.9913, 0.2111, 0.7887], ["O", 0.0667, 0.7784, 0.5642], ["Zr", 0.9242, 0.6649, 0.5644], ["Zr", 0.2361, 0.0319, 0.7605], ["O", 0.4639, 0.6927, 0.8354], ["Zr", 0.0518, 0.6505, 0.9036], ["O", 0.1258, 0.1238, 0.713], ["O", 0.0278, 0.3215, 0.687], ["O", 0.2338, 0.9201, 0.7055]]}, "structure_after_r2scan": {"lattice_angstrom": [[11.229, 0.0, 0.0], [0.0, 11.229, 0.0], [0.0, 0.0, 30.251]], "sites_fractional": [["Ge", 0.026, 0.0301, 0.4673], ["Ge", 0.2339, 0.2329, 0.4541], ["Ge", 0.9746, 0.4729, 0.4659], ["Ge", 0.2397, 0.7339, 0.4671], ["Ge", 0.5255, 0.0173, 0.4595], ["Ge", 0.7316, 0.2472, 0.4682], ["Ge", 0.5208, 0.5312, 0.4676], ["Ge", 0.7398, 0.7341, 0.462], ["Ge", 0.3721, 0.1112, 0.4146], ["Ge", 0.3786, 0.6306, 0.4185], ["Ge", 0.8717, 0.1282, 0.4222], ["Ge", 0.8698, 0.6132, 0.4166], ["Si", 0.1232, 0.3793, 0.4158], ["Si", 0.1179, 0.8698, 0.422], ["Si", 0.6253, 0.3811, 0.4211], ["Si", 0.6361, 0.8789, 0.4165], ["Si", 0.2429, 0.9884, 0.3719], ["Si", 0.2512, 0.5025, 0.3724], ["Si", 0.7567, 0.0026, 0.372], ["Si", 0.7436, 0.4945, 0.3709], ["Ge", 0.9955, 0.252, 0.3723], ["Ge", 0.9973, 0.7498, 0.3728], ["Ge", 0.4995, 0.2528, 0.3734], ["Ge", 0.5058, 0.7551, 0.3716], ["Ge", 0.1264, 0.1236, 0.3248], ["Ge", 0.3736, 0.3764, 0.3248], ["Ge", 0.1264, 0.6236, 0.3248], ["Ge", 0.3736, 0.8764, 0.3248], ["Ge", 0.6264, 0.1236, 0.3248], ["Ge", 0.8736, 0.3764, 0.3248], ["Ge", 0.6264, 0.6236, 0.3248], ["Ge", 0.8736, 0.8764, 0.3248], ["Ge", 0.0014, 0.9986, 0.2774], ["Ge", 0.2486, 0.2514, 0.2774], ["Ge", 0.0014, 0.4986, 0.2774], ["Ge", 0.2486, 0.7514, 0.2774], ["Ge", 0.5014, 0.9986, 0.2774], ["Ge", 0.7486, 0.2514, 0.2774], ["Ge", 0.5014, 0.4986, 0.2774], ["Ge", 0.7486, 0.7514, 0.2774], ["Ge", 0.3736, 0.1236, 0.231], ["Ge", 0.3736, 0.6236, 0.231], ["Ge", 0.8736, 0.1236, 0.231], ["Ge", 0.8736, 0.6236, 0.231], ["Si", 0.1264, 0.3764, 0.231], ["Si", 0.1264, 0.8764, 0.231], ["Si", 0.6264, 0.3764, 0.231], ["Si", 0.6264, 0.8764, 0.231], ["Si", 0.2486, 0.9986, 0.1856], ["Si", 0.2486, 0.4986, 0.1856], ["Si", 0.7486, 0.9986, 0.1856], ["Si", 0.7486, 0.4986, 0.1856], ["Ge", 0.0014, 0.2514, 0.1856], ["Ge", 0.0014, 0.7514, 0.1856], ["Ge", 0.5014, 0.2514, 0.1856], ["Ge", 0.5014, 0.7514, 0.1856], ["Ge", 0.1264, 0.1236, 0.1392], ["Ge", 0.3736, 0.3764, 0.1392], ["Ge", 0.1264, 0.6236, 0.1392], ["Ge", 0.3736, 0.8764, 0.1392], ["Ge", 0.6264, 0.1236, 0.1392], ["Ge", 0.8736, 0.3764, 0.1392], ["Ge", 0.6264, 0.6236, 0.1392], ["Ge", 0.8736, 0.8764, 0.1392], ["Ge", 0.0036, 0.9983, 0.0897], ["Ge", 0.2519, 0.2518, 0.0888], ["Ge", 0.0009, 0.5014, 0.0911], ["Ge", 0.2458, 0.7552, 0.0928], ["Ge", 0.5002, 0.9985, 0.0901], ["Ge", 0.7524, 0.2469, 0.0923], ["Ge", 0.507, 0.491, 0.0907], ["Ge", 0.7502, 0.749, 0.0899], ["Ge", 0.3773, 0.124, 0.04], ["Ge", 0.364, 0.6181, 0.0498], ["Ge", 0.8669, 0.1123, 0.0427], ["Ge", 0.8715, 0.619, 0.0412], ["Si", 0.1302, 0.3866, 0.0437], ["Si", 0.1404, 0.8875, 0.0418], ["Si", 0.6542, 0.3841, 0.0445], ["Si", 0.6296, 0.8754, 0.0435], ["Si", 0.2867, 0.9757, 0.9919], ["Si", 0.2288, 0.5326, 0.997], ["Si", 0.7254, 0.0095, 0.9926], ["Si", 0.8049, 0.4876, 0.982], ["Ge", 0.9867, 0.2639, 0.0065], ["Ge", 0.0188, 0.7472, 0.0019], ["Ge", 0.5425, 0.2337, 0.0048], ["Ge", 0.4801, 0.7555, 0.0064], ["O", 0.3923, 0.8773, 0.9854], ["O", 0.1931, 0.0804, 0.8306], ["O", 0.4716, 0.8028, 0.7121], ["O", 0.2426, 0.0111, 0.9428], ["O", 0.331, 0.4322, 0.8174], ["O", 0.7965, 0.0107, 0.6105], ["O", 0.8966, 0.663, 0.8686], ["Zr", 0.2195, 0.0067, 0.6494], ["Zr", 0.2215, 0.2741, 0.7037], ["O", 0.8711, 0.5182, 0.7124], ["Zr", 0.5507, 0.0675, 0.8198], ["O", 0.161, 0.4183, 0.7449], ["Zr", 0.9522, 0.9435, 0.5809], ["O", 0.7025, 0.6798, 0.6651], ["O", 0.3869, 0.3263, 0.6772], ["O", 0.7154, 0.2803, 0.5269], ["Zr", 0.4348, 0.7912, 0.7816], ["O", 0.3819, 0.3463, 0.5878], ["O", 0.6335, 0.1161, 0.9804], ["Zr", 0.8366, 0.2699, 0.8252], ["Zr", 0.1316, 0.4737, 0.8096], ["Zr", 0.2609, 0.7389, 0.6905], ["Zr", 0.8352, 0.384, 0.553], ["Zr", 0.9347, 0.1766, 0.7266], ["O", 0.0879, 0.8803, 0.862], ["O", 0.5513, 0.4945, 0.8805], ["O", 0.2767, 0.5746, 0.5895], ["O", 0.6419, 0.8065, 0.5809], ["O", 0.5027, 0.9596, 0.5124], ["O", 0.2698, 0.7083, 0.7595], ["O", 0.4653, 0.5217, 0.5236], ["O", 0.7621, 0.5654, 0.5776], ["O", 0.5526, 0.3603, 0.7754], ["O", 0.5253, 0.565, 0.6229], ["Zr", 0.8337, 0.8285, 0.8994], ["Zr", 0.7204, 0.1783, 0.6211], ["Zr", 0.4217, 0.1924, 0.6251], ["Zr", 0.0045, 0.3075, 0.9055], ["Zr", 0.5093, 0.4977, 0.8121], ["O", 0.3727, 0.5945, 0.6861], ["O", 0.131, 0.6348, 0.9788], ["O", 0.2458, 0.8259, 0.6284], ["O", 0.267, 0.835, 0.5105], ["O", 0.9541, 0.4326, 0.8111], ["O", 0.607, 0.1463, 0.4686], ["Zr", 0.0661, 0.3115, 0.6163], ["Zr", 0.2587, 0.9371, 0.8808], ["O", 0.7993, 0.2934, 0.7579], ["Zr", 0.3589, 0.4704, 0.6365], ["O", 0.796, 0.1891, 0.6827], ["O", 0.8836, 0.0235, 0.7624], ["O", 0.0513, 0.2116, 0.9565], ["O", 0.5036, 0.6762, 0.9545], ["Zr", 0.1353, 0.7633, 0.8034], ["O", 0.6993, 0.1528, 0.8325], ["Zr", 0.2815, 0.4461, 0.5362], ["O", 0.5569, 0.9375, 0.643], ["O", 0.7747, 0.941, 0.9489], ["O", 0.8253, 0.7329, 0.77], ["O", 0.081, 0.9187, 0.7766], ["O", 0.4655, 0.9408, 0.8706], ["O", 0.3111, 0.783, 0.9028], ["O", 0.9136, 0.2496, 0.5875], ["O", 0.7038, 0.9147, 0.7077], ["Zr", 0.2894, 0.2506, 0.827], ["O", 0.7246, 0.3601, 0.6137], ["Zr", 0.7497, 0.5451, 0.8874], ["O", 0.9646, 0.9984, 0.5196], ["O", 0.313, 0.3294, 0.4897], ["O", 0.8714, 0.7915, 0.6099], ["Zr", 0.4875, 0.7741, 0.8929], ["O", 0.6784, 0.4908, 0.953], ["Zr", 0.9947, 0.0282, 0.8242], ["O", 0.6836, 0.7337, 0.8946], ["Zr", 0.8591, 0.5621, 0.7778], ["Zr", 0.7216, 0.8557, 0.642], ["Zr", 0.5631, 0.6483, 0.5662], ["O", 0.3695, 0.0853, 0.6835], ["O", 0.5772, 0.1861, 0.6679], ["O", 0.3492, 0.0322, 0.5994], ["O", 0.6257, 0.6453, 0.4906], ["O", 0.8716, 0.5698, 0.9421], ["O", 0.8485, 0.9192, 0.8422], ["Zr", 0.6405, 0.2828, 0.7254], ["Zr", 0.0507, 0.5046, 0.6977], ["O", 0.8289, 0.7673, 0.5094], ["O", 0.7169, 0.5205, 0.8196], ["O", 0.2102, 0.2011, 0.6371], ["O", 0.5641, 0.1252, 0.5882], ["O", 0.4928, 0.312, 0.9571], ["O", 0.9499, 0.473, 0.6311], ["Zr", 0.4933, 0.4797, 0.9422], ["O", 0.4337, 0.1767, 0.8478], ["O", 0.1347, 0.3738, 0.5619], ["O", 0.9394, 0.1624, 0.868], ["O", 0.1381, 0.3252, 0.8539], ["O", 0.3163, 0.494, 0.9573], ["O", 0.0585, 0.017, 0.6217], ["O", 0.4258, 0.7641, 0.5699], ["O", 0.289, 0.2048, 0.7636], ["O", 0.1086, 0.6619, 0.6816], ["Zr", 0.4987, 0.9417, 0.576], ["O", 0.5273, 0.619, 0.7618], ["O", 0.2121, 0.6086, 0.5059], ["O", 0.0425, 0.6134, 0.7713], ["O", 0.1347, 0.1381, 0.4837], ["O", 0.8808, 0.3545, 0.4837], ["O", 0.1405, 0.6228, 0.8504], ["O", 0.5945, 0.1168, 0.7526], ["Zr", 0.7666, 0.8926, 0.7715], ["O", 0.9583, 0.5273, 0.5239], ["Zr", 0.5225, 0.9993, 0.7067], ["Zr", 0.7739, 0.5071, 0.6491], ["Zr", 0.2384, 0.7417, 0.5665], ["O", 0.8808, 0.362, 0.9771], ["O", 0.6023, 0.8899, 0.7979], ["O", 0.6406, 0.4589, 0.695], ["Zr", 0.548, 0.6256, 0.6961], ["O", 0.9795, 0.7835, 0.9443], ["O", 0.0767, 0.4635, 0.9202], ["O", 0.8367, 0.3763, 0.8826], ["O", 0.1845, 0.4294, 0.6564], ["O", 0.2867, 0.863, 0.8153], ["O", 0.4153, 0.9822, 0.7657], ["O", 0.9887, 0.1987, 0.79], ["O", 0.0554, 0.7795, 0.5627], ["Zr", 0.9046, 0.6773, 0.5566], ["Zr", 0.2343, 0.0217, 0.7622], ["O", 0.4648, 0.6864, 0.8369], ["Zr", 0.0428, 0.6268, 0.9098], ["O", 0.1251, 0.1096, 0.7147], ["O", 0.0275, 0.3018, 0.6887], ["O", 0.2319, 0.9086, 0.7077]]}, "definitions": "The barrier for holes is the channel's valence edge less the insulator's, and that for electrons is the insulator's conduction edge less the channel's. By our own rule, the glass's valence edge passes over one filled level for every 20 anions, which in oxides usually puts it 0.2 to 0.7 eV under the highest, and with nitrogen can put it further. Its conduction edge passes over up to as many empty levels that are spread over fewer than ten atoms.", "run_times": ["r²SCAN and HSE06 on the channel's crystal in our DFT code (8 atoms): 227 s on 16 vCPUs (AMD EPYC).", "melt, quench and vibrations of the glass with PET-MAD, 6 runs (99 atoms): 888 to 1,535 s each on 4 vCPUs (AMD EPYC, Intel Xeon).", "r²SCAN relaxation of the glass in our DFT code, 6 runs (99 atoms): 70 to 394 s each on 16 vCPUs (AMD EPYC, Intel Xeon).", "levels of the glass in our DFT code, once with HSE06 and twice with dielectric-dependent PBE0, 6 runs (99 atoms): 195 to 486 s each on 16 vCPUs (AMD EPYC, Intel Xeon).", "melt and quench of the insulator on the channel with PET-MAD, 10 runs (221 atoms): 616 to 1,174 s each on 16 vCPUs (AMD EPYC, Intel Xeon).", "r²SCAN relaxation of the stack in our DFT code, 10 runs (221 atoms): 166 to 935 s each on 16 vCPUs (AMD EPYC, Intel Xeon)."]}